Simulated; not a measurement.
{"formula": "Cs2CeAsS3Cl2", "space_group": "Pnma", "property": "Bader charges", "method": {"name": "r²SCAN+rVV10, with Bader's analysis of the density", "program": "our DFT code", "known_error": "In our tests on over 100 crystals, our DFT code's and VASP's mean charges of an element differed by 0.01 e in the median, and by about 0.3 e at most, in perchlorates, where our DFT code's match a calculation with all the electrons."}, "notes": ["A Bader charge is not an oxidation state: in a salt it's usually smaller, and in an alloy it also counts how the atoms share the space.", "Our own script averages the atoms' charges, and gives any maximum of the density on a bond between two like atoms of a non-metal or metalloid to those atoms.", "The remaining notes are on the crystal's structure and ground state.", "r²SCAN leaves the 4f electron of trivalent Ce at the Fermi level, which can make an insulator a metal. A partly filled 4f shell has several states in r²SCAN, and a calculation can end in one that is up to 0.1 eV per atom above the lowest.", "r²SCAN+rVV10 can choose the wrong magnetic order, or give one to a crystal that really has none."], "caution": "The crystal's structure or ground state is in some doubt; see the notes after the results.", "values": {"mean_charges_e": {"Cs": 0.84, "Ce": 1.96, "As": 0.79, "S": -0.95, "Cl": -0.8}, "mean_basin_volumes_Å3": {"Cs": 37.0, "Ce": 19.9, "As": 23.8, "S": 27.3, "Cl": 35.9}}, "structure": {"cell": {"a": 17.655, "b": 6.579, "c": 9.362}, "sites": [["Cs", "4c", 0.0712, 0.25, 0.0415], ["Cs", "4c", 0.2797, 0.25, 0.3388], ["Ce", "4c", 0.4401, 0.25, 0.934], ["As", "4c", 0.1368, 0.25, 0.6282], ["S", "4c", 0.0914, 0.25, 0.4044], ["S", "8d", 0.062, 0.5049, 0.7007], ["Cl", "4c", 0.2787, 0.25, 0.9707], ["Cl", "4c", 0.3918, 0.25, 0.6411]], "relaxed_in": "r²SCAN+rVV10", "starting_structure": "a calculated one from the Materials Project"}, "ground_state": {"method": "r²SCAN+rVV10", "program": "our DFT code", "energy_above_hull_meV_per_atom": 9, "magnetic_order": "ferromagnetic", "kind_of_order_is_decided_in_this_method": false}, "notes_on_the_results": {"notes": ["The remaining notes are on the crystal's structure and ground state.", "The magnetic order is undecided, since the runs disagree on how the lowest states rank.", "The magnetic order is in doubt, since the runs that ranked the orders may have filled the orbitals differently.", "Beside the open 4f shell of trivalent Ce, the gap in r²SCAN+rVV10 usually opens at the 4f levels, and one of this size was typically a third of HSE06's in our tests."]}, "run_times": {"this_property": ["Our DFT code, r²SCAN+rVV10 single point with Bader charges (36 atoms, 40 k-points, spin-polarised): 20 min on 16 vCPUs (Intel Xeon)."]}}